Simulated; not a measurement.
{"formula": "Ba6Pt2P", "space_group": "C2/m", "property": "electric field gradients and quadrupole couplings", "method": {"name": "r²SCAN+rVV10", "program": "dft", "known_error": "In our tests on 74 crystals, 83 quadrupole couplings of various elements lay typically 10% from the measured ones, and within 25% four times in five, though small ones can be far off."}, "notes": ["The gradients are for atoms at rest. Vzz is the tensor's principal value of largest size. A coupling is the size of eQVzz/h, for the isotope's tabulated quadrupole moment Q (Stone, IAEA, INDC(NDS)-0833, 2021). A site's number counts its element's sites in the structure's order.", "Spin–orbit coupling is left out, which can move the gradients at and beside Pt. In our tests it moved some heavy elements' by next to nothing, and Bi's in Bi₂Se₃ by over half."], "caution": "Some of these results are doubtful; see the notes after them.", "values": {"sites": {"Ba1": {"Vzz_1e21_V_per_m2": -7.25, "asymmetry": 0.31, "Vzz_axis": "towards a neighbouring P", "isotope": "137Ba", "quadrupole_coupling_size_MHz": 41.4, "highest_NQR_line_MHz": 21.0}, "Ba2": {"Vzz_1e21_V_per_m2": 0.76, "asymmetry": 0.09, "Vzz_axis": "towards a neighbouring Pt", "isotope": "137Ba", "quadrupole_coupling_size_MHz": 4.34, "highest_NQR_line_MHz": 2.17}, "Ba3": {"Vzz_1e21_V_per_m2": 7.53, "asymmetry": 0.13, "Vzz_axis": "towards a neighbouring Pt", "isotope": "137Ba", "quadrupole_coupling_size_MHz": 43.0, "highest_NQR_line_MHz": 21.5}, "Pt": {"Vzz_1e21_V_per_m2": null}, "P": {"Vzz_1e21_V_per_m2": 1.09, "asymmetry": 0.14}}}, "structure": {"cell": {"a": 19.955, "b": 4.58, "c": 9.402, "beta": 103.93}, "sites": [["Ba", "4i", 0.1623, 0, 0.1072], ["Ba", "4i", 0.1733, 0, 0.5668], ["Ba", "4i", 0.494, 0, 0.7658], ["Pt", "4i", 0.3332, 0, 0.6624], ["P", "2a", 0, 0, 0]], "relaxed_in": "r²SCAN+rVV10", "starting_structure": "a calculated one from the Alexandria database"}, "ground_state": {"method": "r²SCAN+rVV10", "program": "dft", "energy_above_hull_meV_per_atom": 35, "magnetic_order": "none"}, "notes_on_the_results": {"notes": ["In 10²¹ V/m², Vzz comes out as +3.62 (asymmetry 0.37) at Pt. That isn't given as a value, since it's what is left of large parts that cancel, on which our codes have disagreed.", "At P, a coarser mesh of k-points may change the gradient by up to a quarter, or by 0.04 × 10²¹ V/m² where it is small."]}, "run_times": {"this_property": ["r²SCAN+rVV10 single point with electric field gradients, 2 runs (9 atoms): 31 s (525 k-points) and 44 s (972 k-points) on 16 vCPUs (AMD EPYC)."]}}